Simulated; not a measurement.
{"formula": "AgCuIn2S4", "space_group": "I-4", "property": "vacancy", "of": {"defect": "Cu vacancy", "charge": 0}, "method": {"name": "r²SCAN supercell, relaxed in a fixed cell", "program": "dft", "known_error": "In 25 pure metals the vacancy's energy was 0.3 eV from the measured one on average and up to 1.1 eV off, and five vacancies other than O's in compounds with a gap were 0.2 to 1.1 eV too low; no alloy or metallic compound was checked, and of magnetic compounds only two oxides, whose O vacancies were 0.3 and 0.9 eV too high."}, "notes": ["It is in a supercell of 64 atoms that repeats every 11.3 Å.", "In the compound the chemical potential of Cu is at most its element's, and wherever it is lower, the vacancy costs less by as much.", "This functional tends to spread holes that may really be localised, with a distortion and a deep level, and no starting structure was made to localise a single one.", "Only the neutral defect was calculated, though in a crystal with a gap a charged one may cost less.", "The remaining notes are on the crystal's structure and ground state.", "r²SCAN puts Cu's and Ag's filled d levels too high, so such a compound's gap is typically 0.6 to 1.1 eV too narrow, and can close."], "caution": "Some of these results are doubtful; see the notes after them.", "values": {"formation_energy_with_its_atom_put_in_its_element_eV": 0.82, "the_same_with_no_atom_moved_eV": 0.95, "element_as": "fcc Cu (space group Fm-3m)", "change_of_net_moment_muB": null}, "structure": {"cell": {"a": 5.671, "c": 11.362}, "sites": [["Ag", "2a", 0, 0, 0], ["Cu", "2c", 0, 0.5, 0.25], ["In", "2b", 0, 0, 0.5], ["In", "2d", 0, 0.5, 0.75], ["S", "8g", 0.2318, 0.2588, 0.3668]], "relaxed_in": "r²SCAN", "starting_structure": "a calculated one from the Materials Project"}, "ground_state": {"method": "r²SCAN", "program": "dft", "energy_above_hull_meV_per_atom": 6, "magnetic_order": "none"}, "notes_on_the_results": {"notes": ["Relaxing moves the nearest atoms: 4 S by 0.01 Å inwards.", "It has no moment in this cell, where both spins share an odd number of electrons equally, though a lone vacancy would have at least one unpaired. The crystal's gap in r²SCAN is 0.44 eV, and the vacancy leaves 1.0 holes in the valence band or near it. Electrons or holes crowd the band of so small a cell, and an estimate of that, 0.18 eV, has been taken off the energy. Even so, the vacancy's energy can lie 0.5 eV from a lone one's.", "A learned potential (PET-OMat) gave DFT its first guess, and found no other low minimum by pushing the atoms around this vacancy. Two further starting structures for DFT had a new bond between two of the vacancy's anions. Those gave no clearly lower form."]}, "run_times": {"this_property": ["The learned potential PET-OMat, relaxations of a supercell with a vacancy (63 atoms, 1 defect position): 33 s on 16 vCPUs (AMD EPYC).", "r²SCAN relaxation in a fixed cell, 4 runs (9 k-points): from 26 s (63 atoms, 5 steps) to 2.2 min (63 atoms, 8 steps) on 16 vCPUs (Intel Xeon), summing to 4.2 min.", "r²SCAN single point, 8 runs (63 atoms): from 16 s (9 k-points) to 81 s (9 k-points, spin-polarised) on 16 vCPUs, summing to 5.3 min.", "r²SCAN single point (8 atoms, 72 k-points): 7 s on 4 vCPUs (Intel Xeon).", "Together these used 2.7 vCPU-hours.", "Its runs, timed or not, include those on the perfect crystal, but not any shared ones behind its element's energy."]}}